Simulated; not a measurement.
{"formula": "Ti6FePd", "space_group": "C2/m", "property": "electric field gradients and quadrupole couplings", "method": {"name": "r²SCAN", "program": "our DFT code", "known_error": "In our tests on 74 crystals, 83 quadrupole couplings of various elements lay typically 10% from the measured ones, and within 25% four times in five, though small ones can be far off."}, "notes": ["The gradients are for atoms at rest. Vzz is the tensor's principal value of largest size. A coupling is the size of eQVzz/h, for the isotope's tabulated quadrupole moment Q (Stone, IAEA, INDC(NDS)-0833, 2021). A site's number counts its element's sites in the structure's order.", "The gradient at Pd is what is left of large parts that cancel. In our repeats of gradients over 0.3 × 10²¹ V/m² that passed our other checks, our DFT code's and VASP's sizes differed by over a quarter at 3 of 36 sites of Pd and 12 of 55 of Pt.", "The remaining notes are on the crystal's structure and ground state.", "r²SCAN puts the magnetic metals Cr, Fe and Co too low in energy beside many of their compounds, so one that has been made can seem unstable, most of all where that element is among its competing phases."], "caution": "Some of these results are doubtful; see the notes after them.", "values": {"sites": {"Ti1": {"Vzz_1e21_V_per_m2": 1.46, "asymmetry": 0.53, "Vzz_axis": "at 50° to its shortest bond (to Fe)", "isotope": "49Ti", "quadrupole_coupling_size_MHz": 8.73, "highest_NQR_line_MHz": 1.81}, "Ti2": {"Vzz_1e21_V_per_m2": -2.03, "asymmetry": 0.88, "Vzz_axis": "at 18° to its shortest bond (to Fe)", "isotope": "49Ti", "quadrupole_coupling_size_MHz": 12.1, "highest_NQR_line_MHz": 2.39}, "Fe": {"Vzz_1e21_V_per_m2": 0.71, "asymmetry": 0.82}, "Pd": {"Vzz_1e21_V_per_m2": -2.84, "asymmetry": 0.77, "isotope": "105Pd", "quadrupole_coupling_size_MHz": 45.3, "highest_NQR_line_MHz": 12.5}}}, "structure": {"cell": {"a": 5.526, "b": 8.701, "c": 5.255, "beta": 99.78}, "sites": [["Ti", "4i", 0.2456, 0, 0.4127], ["Ti", "8j", 0.1315, 0.2123, 0.756], ["Fe", "2a", 0, 0, 0], ["Pd", "2b", 0, 0.5, 0]], "relaxed_in": "r²SCAN", "starting_structure": "a calculated one from the Alexandria database"}, "ground_state": {"method": "r²SCAN", "program": "our DFT code", "energy_above_hull_meV_per_atom": 107, "magnetic_order": "none"}, "notes_on_the_results": {"notes": ["At Fe and Pd, a coarser mesh of k-points may change the gradient by up to a quarter, or by 0.04 × 10²¹ V/m² where it is small.", "Where the asymmetry is near 1, Vzz's sign and axis say little."]}, "run_times": {"this_property": ["Our DFT code, r²SCAN single point with electric field gradients, 2 runs (8 atoms): 59 s (1,536 k-points) and 94 s (3,456 k-points) on 16 vCPUs (Intel Xeon)."]}}